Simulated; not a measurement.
{"formula": "YOF", "space_group": "P2_1/c", "property": "point defect", "of": {"defect": "interstitial Y"}, "method": {"name": "DD-RSH-CAM supercell at one k-point, with the atoms held where r²SCAN left them after a search in PBEsol, and corrected for its size", "program": "VASP 6.6.1, with our DFT code for the band gap and the permittivities, and pydefect 0.10.1 for the correction", "known_error": "This sort of defect wasn't checked systematically, but donors' levels deeper than 0.1 eV were 0.4 eV from measured ones on average, and anion vacancies' 0.2 eV."}, "notes": ["Charges from +3 to −3 were calculated, in a supercell of 72 atoms whose images lie 10.2 Å apart. There, at one mean-value k-point, away from Γ, VASP relaxed 18 defect structures with PBEsol, and then, with r²SCAN, the best at each charge that the defect held. A relaxation stops, often at its first step in the second functional, once it is predicted to gain under 4 meV more in the first or 8 meV in the second, and that gain is counted. One that runs out of steps may have up to 50 meV left. The size correction (after Kumagai and Oba) uses a static permittivity of 7.5 to 11.3 by axis.", "Each charge's spin was chosen at a k-point that splits degenerate levels, and in PBEsol unless another came close there, so a higher one may be the true one. Only its likeliest places were calculated, so a lower one may have been missed. Only the nearest neighbours are listed, so longer bonds may be left out.", "The remaining notes are on the crystal's structure and ground state.", "The gap in r²SCAN is typically 20 to 30% too narrow, by our tests."], "caution": "Some of these results are doubtful; see the notes after them.", "structure": {"cell": {"a": 5.607, "b": 5.502, "c": 5.596, "beta": 99.7}, "sites": [["Y", "4e", 0.1953, 0.0245, 0.2863], ["O", "4e", 0.036, 0.7478, 0.51], ["F", "4e", 0.4468, 0.1868, 0.6422]], "relaxed_in": "r²SCAN", "starting_structure": "a calculated one from the Alexandria database"}, "values": {"host_band_gap_eV": 8.61, "stable_charges": null, "transition_levels": [{"charges": "+3/+2", "above_valence_band_eV": 5.47, "below_conduction_band_eV": 3.14}, {"charges": "+2/+1", "above_valence_band_eV": 6.1, "below_conduction_band_eV": 2.51}, {"charges": "+1/0", "above_valence_band_eV": 7.23, "below_conduction_band_eV": 1.37}, {"charges": "0/-2", "above_valence_band_eV": null, "below_conduction_band_eV": null}, {"charges": "-2/-3", "above_valence_band_eV": 8.27, "below_conduction_band_eV": 0.34}]}, "ground_state": {"method": "r²SCAN", "program": "our DFT code", "energy_above_hull_meV_per_atom": 6, "magnetic_order": "none"}, "notes_on_the_results": {"notes": ["VASP then ran DD-RSH-CAM on seven of the defect's structures and on the perfect cell, with the atoms held. Those are the states that were stable in r²SCAN or might become so, and the hybrid hasn't tested any other charge. The valence-band top is the perfect cell's highest level, moved by r²SCAN's step from its k-point to the true top, and the gap of 8.6 eV is DD-RSH-CAM's by our DFT code. DD-RSH-CAM's share of exact exchange falls from 100% at short range to 33% at long range, which is the inverse of the crystal's electronic permittivity, and is half way between at 0.3 Å.", "At a charge of −1 it was run only without spin, between two states that have spin. So a lower state there may have been missed, and the level that skips it isn't settled.", "As the Fermi level rises through the gap, the defect's charge seems to go from +3 to +2, then +1, then 0, then −2, then −3. (+3/+2) lies 5.47 eV above the valence-band top and 3.14 eV below the conduction-band bottom. (+2/+1) lies 6.10 eV above the valence-band top and 2.51 eV below the conduction-band bottom. (+1/0) lies 7.23 eV above the valence-band top and 1.37 eV below the conduction-band bottom. (0/−2) isn't settled, and came out 7.50 eV above the valence-band top and 1.10 eV below the conduction-band bottom. It takes more than one electron at once (negative U), and there the charge −1 lies 0.28 eV higher. (−2/−3) lies 8.27 eV above the valence-band top and 0.34 eV below the conduction-band bottom.", "Counting from the valence-band top, the study from r²SCAN's energies, in HSE06's gap of 6.7 eV, has (+3/+2) at 3.93 eV; (+2/+1) at 4.48 eV; (+1/0) at 5.52 eV; (0/−2) at 5.96 eV; (−2/−3) at 6.60 eV. That puts (+3/+2) 2.73 eV, (+2/+1) 2.18 eV, (+1/0) 1.14 eV, (0/−2) 0.70 eV and (−2/−3) 0.06 eV below HSE06's conduction-band bottom.", "At a charge of +3, it has 4 F at 2.15 to 2.33 Å and 3 O at 2.16 to 2.51 Å. At a charge of +2, with one unpaired electron and 84% of the atoms' spin on two Y, it has 3 O at 2.23 to 2.57 Å and 4 F at 2.23 to 2.36 Å. At a charge of +1, with two unpaired electrons and 55% of the atoms' spin on one Y, it has 3 F at 2.32 to 2.45 Å, 4 O at 2.34 to 2.56 Å and 1 Y at 2.82 Å. At a charge of 0, with one unpaired electron and 43% of the atoms' spin on one Y, it has 4 O at 2.34 to 2.56 Å, 3 F at 2.38 to 2.50 Å and 1 Y at 2.81 Å. At a charge of −2, with one unpaired electron and 44% of the atoms' spin on one Y, it has 4 O at 2.41 to 2.67 Å, 3 F at 2.42 to 2.77 Å and 2 Y at 2.86 to 2.90 Å, and 2 F atoms have moved 0.9 to 1.1 Å away from it.", "In the study in r²SCAN, the last electron at a charge of −3 is bound hardly more deeply, if at all, than one that traps itself in the perfect crystal, which gains 0.60 eV with its self-interaction avoided. So it may belong or pass to the host, and that charge may not be stable. In our tests on nine oxides of Zn, Cd or main-group metals, DD-RSH-CAM's gap was always wider than the measured one, by 0.7 eV on average. So this gap may be too wide, and levels may lie nearer one edge or both than is given.", "The remaining notes are on the crystal's structure and ground state.", "The crystal lies 6 meV per atom above another structure of this formula, a measured one (COD 2106385) in space group R-3m."]}, "run_times": {"this_property": ["Our DFT code, r²SCAN DFPT permittivity and Born charges with their ground state (12 atoms, 60 k-points, further k-points of its own for the field's response): 5 s on 16 vCPUs (AMD EPYC).", "Our DFT code, RPA@r²SCAN dielectric matrix at one q-point with its ground state (12 atoms, 4 k-points, 710 empty bands, 150 eV screening cutoff): 12 s on 16 vCPUs (AMD EPYC).", "Our DFT code, DD-RSH-CAM single point (12 atoms, 36 k-points): 38 s on 16 vCPUs (AMD EPYC).", "Our DFT code, DD-RSH-CAM's screened stand-in single point with band energies (12 atoms, 36 k-points, bands at 5 k-points): 68 s on 16 vCPUs (AMD EPYC).", "Our DFT code, r²SCAN single point (12 atoms, 60 k-points): 8 s on 4 vCPUs (AMD EPYC).", "Our DFT code, HSE06 single point with band energies (12 atoms, 36 k-points, bands at 5 k-points): 42 s on 16 vCPUs (AMD EPYC).", "Our DFT code, r²SCAN single point with band energies (12 atoms, 126 k-points, bands at 4 k-points): 10 s on 4 vCPUs (AMD EPYC).", "Our DFT code, r²SCAN DFPT Γ-point phonons, permittivity and Born charges with their ground state (12 atoms, 60 k-points, further k-points of its own for the field's response): 19 s on 16 vCPUs (AMD EPYC).", "pydefect, finite-size charge corrections, 29 runs: 2 to 3 s each on 4 vCPUs, summing to 78 s.", "Its runs, timed or not, include those on the perfect crystal, and the semilocal search for the defect's structures."]}}